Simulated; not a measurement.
{"formula": "CaAg10Al2", "space_group": "Fmmm", "property": "orbital make-up of the electronic states", "method": {"name": "r²SCAN, with Löwdin's projections of the states", "program": "our DFT code", "known_error": "In our tests on 61 crystals, our DFT code and VASP agreed within 0.05 eV on a centre and 1 point on a share nine times in ten, but another choice of orbitals often changes a share by 10 to 60% of itself, and typically moves a centre by 0.1 eV, or by 0.3 for an early metal's d and 0.7 for a metal's p."}, "notes": ["Our DFT code projects the states on free atoms' orbitals, made orthogonal by Löwdin's method, and our own script averages over energy, so counts and shares are approximate.", "A shell's centre is the mean energy of the middle 80% of its filled states, over all its element's atoms, and its marks are the means around their 10% and 90% points. Its count includes its share of the bonds, so a formally empty shell has one too.", "Energies are from the Fermi level, and states are counted down to −12 eV, or −17 for Al 3p. A shell may have gaps between its marks, so its centre is a mean and needn't be a level. Weight in a distant band can pull a mark far out, and the centre too.", "Densities of states are of both spins, and are converged to about 5%, except beside narrow peaks and in dips. Those at the Fermi level are averaged over about 0.1 eV, so beside a steep edge they take in its tail.", "The empty d shell of Ca is projected on for the shares, and not for the counts.", "The d shell of Ca is wide enough to take in part of the neighbours' states, so its weight at the Fermi level can be too high."], "caution": "Some of these results are doubtful; see the notes after them.", "values": {"filled_shells": {"Ag 4d": {"electrons_per_atom": 9.8, "centre_eV": -5.06, "lower_mark_eV": -6.3, "upper_mark_eV": -3.8}, "Al 3p": {"electrons_per_atom": 2.8, "centre_eV": -3.59, "lower_mark_eV": -7.1, "upper_mark_eV": -0.6}}, "states_at_the_fermi_level_per_eV_per_atom": 0.28, "mean_states_per_eV_per_atom_in_ranges_from_the_fermi_level": {"−1.5 to 0 eV": 0.28, "−0.3 to 0 eV": 0.28, "0 to 0.3 eV": 0.31, "0 to 1.5 eV": 0.32}, "shares_at_the_fermi_level_percent": {"Al 3p": 23, "Ag 4d": 11, "Ca 3d": 8, "the rest": 58}, "states_at_the_fermi_level_per_eV_per_atom_of_its_element": {"Ca 3d": 0.3, "Ag 4d": 0.041, "Al 3p": 0.41}}, "structure": {"cell": {"a": 5.391, "b": 13.176, "c": 13.461}, "sites": [["Ca", "4a", 0, 0, 0], ["Ag", "8e", 0.25, 0.25, 0], ["Ag", "16m", 0, 0.107, 0.3875], ["Ag", "16m", 0, 0.1711, 0.1772], ["Al", "8d", 0.25, 0, 0.25]], "relaxed_in": "r²SCAN", "starting_structure": "a calculated one from the Alexandria database"}, "ground_state": {"method": "r²SCAN", "program": "our DFT code", "energy_above_hull_meV_per_atom": 21, "magnetic_order": "none"}, "notes_on_the_results": {"notes": ["Within 1.5 eV of the Fermi level the density of states, per eV and atom and averaged over about 0.1 eV, is highest (0.36) at +0.40 eV. Within 1.5 eV of the Fermi level it is lowest (0.24) at −1.30 eV.", "The rest of the states lies in shells that aren't named, such as most elements' outer s, or in no orbital, as between the atoms. At the Fermi level it is so large that the named shells are a poor description. Most metals' empty p shells aren't projected on, so their neighbours' counts and shares take in part of that weight."]}, "run_times": {"this_property": ["Our DFT code, r²SCAN single point with density of states, 2 runs (13 atoms, 8×8×8 k-mesh, 14×14×14 k-mesh for the density of states): 60 to 63 s each on 16 vCPUs (AMD EPYC).", "Of these, the runs added for the analysis of the shells (methods run: r²SCAN) used 17 vCPU-minutes.", "Of these, the runs added for the analysis of the Fermi level (methods run: r²SCAN) used 16 vCPU-minutes.", "A calculation may also rest on runs that weren't added for it."]}}